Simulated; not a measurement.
{"material": "amorphous Hf₅₁Sc₃₀Sr₁₉ oxide", "family": "amorphous high-κ oxides", "design": {"base": "Hf", "second": "Sc", "second_percent": 30, "third": "Sr", "third_percent": 19, "fourth": null, "fourth_percent": 0, "nitrogen": 0}, "nominal_atomic_percent": {"Hf": 19.17, "O": 62.41, "Sc": 11.28, "Sr": 7.14}, "method": "One cell of this glass, which learned potentials quenched from the melt and DFT then relaxed. One cell's values scatter about the glass's. Springs kept the hot anions from pairing. So fast a quench leaves more disorder than a real glass has, and the composition may really crystallise or unmix. VASP then calculated the cells in r²SCAN+rVV10 at one k-point, without spin. A cell counts as relaxed if no force is over 0.15 eV/Å. A learned potential proposes how the ions follow a strain or a field, and directions in which it slides are pinned. That can leave one cell's modulus a fifth too high. The moduli are Voigt's averages, an upper bound. Neighbours are counted within 1.32 times the cation's usual distance to its three nearest anions, and their means are over the cations. The mean bond length averages each kind of bond's median. The formation energy is from the elements' crystals and molecules, whose runs had their own cutoff and k-meshes, with no correction. The electrons' responses are plain r²SCAN's. The spectrum is of independent electrons on a finer mesh, with the empty bands raised by HSE06's shift. Tauc's line is fitted where α is 30,000 to 200,000 per cm, and no gap is given where it ends well below the cells' lowest transitions. The index is at 633 nm, from ε∞ in a finite field, with that spectrum's dispersion.", "check_against_measurements": {"summary": "Against measurements on dense films and bulk glasses of oxides and oxynitrides, this method's mean error, and its root-mean-square error in a change, were: density 1% low and 5% (45 cases); Young's modulus 18% low and 21% (29 cases); index 1% high and 3% (34 cases); dielectric constant κ 3% low and 37% (76 cases); Tauc gap 13% low and 23% (31 cases, and 1 with no value). Over amorphous materials of all sorts, they were 1% high and 2% for 50 bond lengths, and 1% high and 13% for 53 coordination numbers. No formation energy or thermal conductivity was compared.", "properties": {"density": {"bar": "met", "least_change_taken_as_resolved": "12%"}, "Young's modulus": {"bar": "missed, with an error in a change of 21% (23% among films), against a bar of 11% and 64% for predicting no change", "least_change_taken_as_resolved": "26%"}, "refractive index": {"bar": "missed, with an error in a change of 4.1% among films, against a bar of 3.5% and 19% for predicting no change", "least_change_taken_as_resolved": "7%"}, "dielectric constant κ": {"bar": "missed, with an error in a change of 37% (45% among films), against a bar of 15% and 90% for predicting no change", "least_change_taken_as_resolved": "57%"}, "Tauc gap": {"bar": "missed, with an error in a change of 23%, against a bar of 9% and 39% for predicting no change", "least_change_taken_as_resolved": "26%"}, "mean bond length": {"bar": "missed, with an error in a change of 2.7% among films, against a bar of 2% and 22% for predicting no change", "least_change_taken_as_resolved": "4%"}, "mean coordination number": {"bar": "missed, with an error in a change of 13% (15% among films), against a bar of 10% and 69% for predicting no change", "least_change_taken_as_resolved": "17%"}}}, "atoms_in_the_cell": {"Hf": 19, "O": 63, "Sc": 12, "Sr": 7}, "density_g_per_cm3": 6.85, "youngs_modulus_gpa": 128.907, "mean_coordination": 6.184, "mean_bond_length_angstrom": 2.205, "formation_energy_ev_per_atom": -3.693, "bulk_modulus_gpa": 119.513, "shear_modulus_gpa": 48.82, "failures": [], "structure_from_the_learned_potential": {"cubic_cell_side_angstrom": 11.085, "positions_angstrom": {"Hf": [[2.363, 3.971, 8.841], [8.649, 3.786, 5.502], [3.106, 10.426, 4.708], [9.338, 0.726, 5.428], [1.216, 1.768, 5.702], [10.674, 1.826, 0.477], [0.864, 7.108, 4.484], [2.641, 7.593, 10.076], [8.339, 9.315, 8.066], [9.206, 6.592, 2.834], [4.722, 2.132, 10.187], [6.241, 7.82, 1.095], [4.481, 5.314, 0.602], [5.422, 10.888, 1.912], [8.37, 0.905, 2.523], [1.05, 5.392, 0.878], [2.668, 4.501, 5.141], [7.202, 1.044, 7.834], [10.067, 8.012, 0.021]], "O": [[3.983, 0.455, 3.192], [1.391, 7.843, 6.27], [4.771, 0.002, 5.693], [1.574, 3.174, 4.073], [4.217, 3.15, 8.48], [2.628, 9.616, 10.206], [7.956, 10.698, 6.404], [10.854, 0.547, 6.722], [6.71, 1.71, 9.675], [3.98, 8.602, 4.984], [7.437, 6.844, 4.202], [4.343, 4.1, 4.028], [7.188, 8.007, 7.054], [4.944, 5.954, 6.185], [6.329, 9.806, 0.319], [3.56, 8.032, 8.247], [9.986, 6.127, 0.645], [9.345, 0.24, 0.793], [8.168, 7.821, 1.608], [3.942, 0.496, 8.992], [6.455, 10.276, 8.711], [9.145, 5.361, 6.601], [8.569, 8.812, 9.999], [1.151, 0.608, 1.264], [5.082, 6.447, 2.304], [8.684, 2.253, 7.045], [2.384, 7.117, 0.98], [6.873, 1.156, 1.181], [5.278, 3.518, 0.44], [0.544, 7.862, 9.783], [0.216, 5.892, 2.763], [3.084, 2.623, 6.021], [0.425, 0.732, 9.758], [8.055, 1.941, 4.361], [9.826, 8.304, 7.244], [0.685, 5.316, 5.302], [6.712, 4.668, 8.47], [0.948, 2.901, 7.765], [6.812, 10.913, 3.366], [6.72, 4.163, 5.339], [4.999, 8.966, 2.399], [1.14, 5.182, 9.928], [2.831, 6.398, 4.237], [9.59, 2.457, 2.14], [10.416, 2.579, 5.07], [2.841, 4.677, 1.503], [9.751, 10.903, 3.684], [8.886, 0.187, 8.84], [9.76, 2.775, 10.083], [9.072, 4.729, 3.696], [6.421, 6.101, 0.054], [3.691, 5.633, 9.873], [9.968, 7.629, 4.362], [1.829, 8.939, 3.466], [4.23, 0.532, 0.377], [2.331, 0.092, 6.489], [4.667, 8.003, 10.731], [2.661, 2.53, 10.434], [2.589, 5.201, 7.177], [10.79, 8.836, 1.581], [1.367, 0.44, 4.167], [5.855, 2.074, 6.85], [0.561, 3.484, 1.331]], "Sc": [[5.669, 5.606, 4.33], [3.977, 1.161, 7.124], [5.548, 4.119, 7.142], [10.852, 3.761, 3.286], [10.408, 1.783, 8.448], [8.62, 7.116, 5.923], [4.733, 9.912, 9.91], [0.439, 10.327, 2.664], [7.753, 11.072, 10.628], [3.416, 7.728, 2.786], [3.364, 7.284, 6.429], [2.2, 0.435, 10.558]], "Sr": [[0.132, 6.057, 7.691], [5.804, 6.841, 8.77], [0.896, 9.678, 7.879], [7.712, 4.049, 10.537], [5.609, 2.009, 4.449], [2.772, 2.386, 2.124], [6.302, 9.258, 5.023]]}}, "structure_relaxed_by_dft": {"cubic_cell_side_angstrom": 11.041, "positions_angstrom": {"Hf": [[2.396, 3.982, 8.838], [8.627, 3.772, 5.472], [3.071, 10.376, 4.743], [9.308, 0.726, 5.36], [1.204, 1.786, 5.697], [10.633, 1.781, 0.451], [0.888, 7.112, 4.508], [2.568, 7.458, 10.054], [8.309, 9.283, 7.995], [9.207, 6.64, 2.81], [4.717, 2.116, 10.194], [6.208, 7.813, 1.087], [4.495, 5.345, 0.575], [5.326, 10.853, 1.859], [8.302, 0.894, 2.47], [1.031, 5.377, 0.914], [2.652, 4.49, 5.13], [7.181, 1.042, 7.765], [9.949, 8.004, 0.051]], "O": [[3.931, 0.41, 3.238], [1.452, 7.832, 6.308], [4.737, 11.019, 5.737], [1.552, 3.172, 4.058], [4.205, 3.094, 8.448], [2.622, 9.513, 10.178], [7.936, 10.654, 6.34], [10.8, 0.562, 6.691], [6.664, 1.674, 9.611], [3.983, 8.551, 4.955], [7.434, 6.855, 4.13], [4.331, 4.094, 4.018], [7.164, 7.969, 6.989], [5.022, 5.976, 6.176], [6.147, 9.768, 0.218], [3.741, 8.092, 8.27], [9.942, 6.102, 0.647], [9.277, 0.204, 0.742], [8.157, 7.859, 1.557], [3.953, 0.44, 9.055], [6.422, 10.22, 8.579], [9.101, 5.337, 6.59], [8.443, 8.767, 9.94], [1.118, 0.574, 1.277], [5.075, 6.426, 2.308], [8.662, 2.246, 6.989], [2.363, 7.103, 0.982], [6.8, 1.134, 1.116], [5.287, 3.547, 0.426], [0.477, 7.894, 9.77], [0.251, 5.883, 2.78], [3.082, 2.612, 6.005], [0.448, 0.732, 9.71], [8.016, 1.929, 4.308], [9.799, 8.247, 7.21], [0.692, 5.315, 5.325], [6.714, 4.565, 8.453], [0.936, 2.955, 7.719], [6.73, 10.892, 3.312], [6.699, 4.137, 5.311], [4.969, 8.933, 2.389], [1.247, 5.364, 9.895], [2.843, 6.372, 4.249], [9.503, 2.463, 2.07], [10.368, 2.575, 5.018], [2.848, 4.68, 1.457], [9.672, 10.839, 3.616], [8.855, 0.182, 8.794], [9.744, 2.785, 10.026], [9.056, 4.755, 3.677], [6.483, 6.064, 0.095], [3.73, 5.566, 9.761], [9.964, 7.634, 4.379], [1.815, 8.887, 3.496], [4.065, 0.775, 0.568], [2.306, 0.115, 6.527], [4.616, 7.803, 10.74], [2.608, 2.555, 10.348], [2.663, 5.22, 7.143], [10.717, 8.69, 1.678], [1.314, 0.413, 4.193], [5.818, 2.06, 6.807], [0.556, 3.458, 1.302]], "Sc": [[5.678, 5.588, 4.31], [3.943, 1.162, 7.16], [5.517, 4.095, 7.111], [10.781, 3.732, 3.246], [10.364, 1.791, 8.403], [8.593, 7.081, 5.878], [4.653, 9.611, 9.566], [0.422, 10.258, 2.68], [7.655, 10.985, 10.542], [3.415, 7.696, 2.803], [3.428, 7.262, 6.447], [2.229, 0.393, 10.546]], "Sr": [[0.119, 6.034, 7.669], [5.928, 6.744, 8.755], [0.84, 9.671, 7.894], [7.697, 3.98, 10.587], [5.563, 1.981, 4.436], [2.769, 2.393, 2.113], [6.281, 9.231, 4.969]]}}, "run_times": ["melt and quench on the learned potential PET-MAD-S 1.6 (with VASP's single points, to correct its pressure), 6 runs (96 to 101 atoms): 6,600 to 7,264 s each on 4 vCPUs (AMD EPYC).", "r²SCAN+rVV10 relaxation in VASP, 6 runs (96 to 101 atoms): 498 to 2,868 s each on 16 vCPUs (AMD EPYC, Intel Xeon).", "r²SCAN response to a field in VASP, 4 runs (96 to 101 atoms): 1,071 to 2,615 s each on 16 vCPUs (AMD EPYC, Intel Xeon).", "r²SCAN+rVV10 force constants in VASP, 4 runs (96 to 101 atoms): 845 to 1,015 s each on 16 vCPUs (AMD EPYC, Intel Xeon).", "r²SCAN+rVV10 elastic constants in VASP, 6 runs (96 to 101 atoms): 1,321 to 2,465 s each on 16 vCPUs (AMD EPYC, Intel Xeon).", "HSE06 levels in VASP, 4 runs (96 to 101 atoms): 321 to 436 s each on 16 vCPUs (AMD EPYC, Intel Xeon).", "r²SCAN optical spectrum in VASP, 4 runs (96 to 101 atoms): 941 to 1,376 s each on 16 vCPUs (AMD EPYC)."]}